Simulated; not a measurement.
{"material": "amorphous HfSiO₄", "defect": "Mo in place of Si", "method": "These results are calculated by density functional theory, in the hybrid HSE06 unless a key names another functional. The film is modelled by 6 periodic cells, with no surface, which were chosen from 8 for a low energy, a wide gap and few dangling bonds. First the learned potential PET-MAD-S 1.6 quenched them from the melt at about 70 K/ps, with springs to keep hot anions from pairing. r²SCAN then aged each by keeping whichever of over 100 local disturbances lowered it, and r²SCAN+rVV10 relaxed it to zero stress. Plain r²SCAN then relaxed its atoms once more. Each site is a random Si atom of a cell. The film only relaxes about the defect, and isn't melted or annealed with it, so an impurity that was there during growth may be bonded otherwise. Our plane-wave PAW DFT code relaxed each charge at fixed volume and spin, first in r²SCAN (500 eV) from distorted starts and from the neighbouring charges' structures, and then in HSE06 (450 eV) from the best of those, at Γ. Spin–orbit coupling and zero-point motion are left out. Charged cells have Kumagai and Oba's correction, and vertical levels that of Gake et al., both in our own code, with the film's dielectric constants from perturbation theory in r²SCAN, at Γ in one to three of its cells.", "known_error": "In our tests, mostly on vacancies, H and main-group guests in oxides and nitrides, a site's thermodynamic level in HSE06 moved by 0.05 eV in VASP at the same structures (root mean square), by 0.2 in a cell four times as large, and by 0.2 with 60% more starts, which moved a mean of six sites by 0.1. Most hardly moved, and a few by 1 eV or more. Those starts moved HSE06's vertical levels by 0.4 eV, and formation energies in both HSE06 and r²SCAN by 0.2, apart from two sites in Si₃N₄. Where we compared them, HSE06's gaps of such cells lay from about 1.5 eV under measured ones (SiO₂ and AlN) to about 1 over (Nb₂O₅), so whether a level near an edge is in a real film's gap isn't settled.", "check_against_measurements": "In HSE06, eleven vertical levels in amorphous oxides were 0.9 eV from measured absorption, photoemission and detrapping energies (root mean square), which misses our bar of 0.6, though an absorption also has the attraction that these leave out. The error in a change was 1.2 eV, against 2.1 for predicting none. HSE06's thermodynamic levels in two silicate glasses failed against redox potentials in melts: under 80% of pairs were in order, and changes were worse than predicting none. A melt compensates each charge and these cells don't, and the errors follow the defect's charge, by about 1 eV for each unit.", "definitions": "A level is the Fermi level at which two relaxed charges are equal in energy, whatever barrier lies between them. A vertical level keeps the atoms of its first charge, and has no attraction between electron and hole. Each method's edges are its own highest filled and lowest empty levels of the same cell with nothing added. They can be tail states, and they and the film's own traps can lie on the miscoordinated atoms that a fast quench leaves. U is the level at which a charge gains an electron less that at which it loses one. It is given only at sites where every carrier is on or beside the defect, and the spin on the Mo changes in both steps with no bond between anions made or broken, so its mean needn't be the difference of the mean levels. A carrier counts as spread if under about half of it lies in a sphere of 15 atoms' volume. So small a cell can't hold a shallow, hydrogen-like state. A state with no unpaired electron is spin-restricted. Each method has its own state of each charge, which is the lowest that it found, except that one with a spread carrier has to be 0.7 eV lower to count, and one with a carrier trapped elsewhere 0.5 eV. Charges that weren't tried can be lower, as the film itself can trap further carriers. A bond is any contact within 0.45 Å of the covalent radii's sum that no third atom bridges at over 80°. Formation energies have the Fermi level at the method's own valence edge, and exchange atoms with bcc Mo and Si. They leave out what the glass itself gained, where undoing the defect shows a gain. If the Mo held all the change, its formal valence would be the charge plus 4.", "charges_tried": ["+2", "+1", "0", "−1"], "sites": 6, "levels": [{"charges": "+2/+1", "above_valence_edge_in_hse06_ev": {"mean": 2.08, "standard_deviation": 0.3, "sites": 6}, "below_conduction_edge_in_hse06_ev": {"mean": 3.86, "standard_deviation": 0.34, "sites": 6}, "above_valence_edge_by_site_in_hse06_ev": [2.57, 1.73, 2.03, 2.29, 1.87, 1.96], "above_valence_edge_in_r2scan_ev": {"mean": 1.47, "standard_deviation": 0.29, "sites": 6}}, {"charges": "+1/0", "above_valence_edge_in_hse06_ev": {"mean": 3.09, "standard_deviation": 0.08, "sites": 6}, "below_conduction_edge_in_hse06_ev": {"mean": 2.85, "standard_deviation": 0.11, "sites": 6}, "above_valence_edge_by_site_in_hse06_ev": [3.09, 3.08, 3.16, 2.93, 3.13, 3.15], "above_valence_edge_in_r2scan_ev": {"mean": 2.42, "standard_deviation": 0.08, "sites": 6}}, {"charges": "0/−1", "above_valence_edge_in_hse06_ev": {"mean": 4.16, "standard_deviation": 0.34, "sites": 6}, "below_conduction_edge_in_hse06_ev": {"mean": 1.78, "standard_deviation": 0.32, "sites": 6}, "above_valence_edge_by_site_in_hse06_ev": [3.77, 3.97, 4.67, 3.91, 4.35, 4.29], "above_valence_edge_in_r2scan_ev": {"mean": 3.36, "standard_deviation": 0.36, "sites": 6}}], "vertical_levels": [{"from_charge": "+2", "to_charge": "+1", "above_valence_edge_in_hse06_ev": {"mean": 3.45, "standard_deviation": 0.34, "sites": 6}, "below_conduction_edge_in_hse06_ev": {"mean": 2.49, "standard_deviation": 0.37, "sites": 6}, "above_valence_edge_by_site_in_hse06_ev": [3.91, 3.06, 3.41, 3.79, 3.33, 3.17]}, {"from_charge": "+1", "to_charge": "+2", "above_valence_edge_in_hse06_ev": {"mean": 0.8, "standard_deviation": 0.18, "sites": 6}, "below_conduction_edge_in_hse06_ev": {"mean": 5.14, "standard_deviation": 0.22, "sites": 6}, "above_valence_edge_by_site_in_hse06_ev": [1.08, 0.54, 0.79, 0.87, 0.73, 0.76]}, {"from_charge": "+1", "to_charge": "0", "above_valence_edge_in_hse06_ev": {"mean": 4.55, "standard_deviation": 0.21, "sites": 6}, "below_conduction_edge_in_hse06_ev": {"mean": 1.39, "standard_deviation": 0.26, "sites": 6}, "above_valence_edge_by_site_in_hse06_ev": [4.7, 4.27, 4.34, 4.78, 4.67, 4.55]}, {"from_charge": "0", "to_charge": "+1", "above_valence_edge_in_hse06_ev": {"mean": 1.51, "standard_deviation": 0.39, "sites": 6}, "below_conduction_edge_in_hse06_ev": {"mean": 4.43, "standard_deviation": 0.35, "sites": 6}, "above_valence_edge_by_site_in_hse06_ev": [1.62, 1.86, 2.0, 1.23, 0.98, 1.39]}, {"from_charge": "0", "to_charge": "−1", "above_valence_edge_in_hse06_ev": {"mean": 5.79, "standard_deviation": 0.15, "sites": 6}, "below_conduction_edge_in_hse06_ev": {"mean": 0.15, "standard_deviation": 0.13, "sites": 6}, "above_valence_edge_by_site_in_hse06_ev": [5.78, 5.84, 6.04, 5.67, 5.6, 5.8], "notes_on_hse06": ["At 1 of the 6 sites it lies within the conduction band."]}, {"from_charge": "−1", "to_charge": "0", "above_valence_edge_in_hse06_ev": {"mean": 2.45, "standard_deviation": 0.48, "sites": 6}, "below_conduction_edge_in_hse06_ev": {"mean": 3.49, "standard_deviation": 0.45, "sites": 6}, "above_valence_edge_by_site_in_hse06_ev": [1.96, 2.23, 3.26, 2.34, 2.16, 2.77]}], "u_by_charge_in_hse06_ev": {"+1": {"mean": 1.01, "standard_deviation": 0.34, "sites": 6}, "0": {"mean": 1.07, "standard_deviation": 0.29, "sites": 6}}, "states_in_hse06": [{"charge": "+2", "sites_where_it_is_the_lowest_of_the_charges_tried_somewhere_in_the_gap": 6, "sites_by_unpaired_electrons": {"0": 6}, "bonds_of_the_added_Mo": {"O": {"mean_number": 4.7, "mean_length_angstrom": 1.83}}, "formation_energy_in_r2scan_ev": {"mean": 0.37, "standard_deviation": 0.34, "sites": 6}}, {"charge": "+1", "sites_by_where_its_carriers_lie": {"on or beside the defect": 6}, "sites_where_it_is_the_lowest_of_the_charges_tried_somewhere_in_the_gap": 6, "sites_by_unpaired_electrons": {"1": 6}, "sites_by_element_with_most_spin": {"Mo": 6}, "spin_on_the_added_Mo_where_the_state_has_unpaired_electrons": {"mean": 0.76, "standard_deviation": 0.02, "sites": 6}, "bonds_of_the_added_Mo": {"O": {"mean_number": 4.8, "mean_length_angstrom": 1.91}}, "formation_energy_in_r2scan_ev": {"mean": 1.84, "standard_deviation": 0.22, "sites": 6}}, {"charge": "0", "sites_by_where_its_carriers_lie": {"on or beside the defect": 6}, "sites_where_it_is_the_lowest_of_the_charges_tried_somewhere_in_the_gap": 6, "sites_by_unpaired_electrons": {"2": 6}, "sites_by_element_with_most_spin": {"Mo": 6}, "spin_on_the_added_Mo_where_the_state_has_unpaired_electrons": {"mean": 1.58, "standard_deviation": 0.04, "sites": 6}, "bonds_of_the_added_Mo": {"O": {"mean_number": 4.5, "mean_length_angstrom": 1.95}}, "formation_energy_in_r2scan_ev": {"mean": 4.26, "standard_deviation": 0.27, "sites": 6}}, {"charge": "−1", "sites_by_where_its_carriers_lie": {"on or beside the defect": 6}, "sites_where_it_is_the_lowest_of_the_charges_tried_somewhere_in_the_gap": 6, "sites_by_unpaired_electrons": {"3": 5, "1": 1}, "sites_by_element_with_most_spin": {"Mo": 6}, "spin_on_the_added_Mo_where_the_state_has_unpaired_electrons": {"mean": 2.14, "standard_deviation": 0.65, "sites": 6}, "bonds_of_the_added_Mo": {"O": {"mean_number": 4.5, "mean_length_angstrom": 2.04}}, "formation_energy_in_r2scan_ev": {"mean": 7.61, "standard_deviation": 0.55, "sites": 6}}], "film": {"cells": 6, "atoms_in_a_cell": {"Hf": 18, "O": 72, "Si": 18}, "atoms_of_all_its_cells_by_number_of_bonds_in_r2scan": {"Hf": {"5": 20, "6": 59, "7": 25, "8": 4}, "O": {"2": 219, "3": 196, "4": 17}, "Si": {"4": 107, "5": 1}}, "density_in_r2scan_rvv10_g_per_cm3": 5.42, "static_dielectric_constant_in_r2scan": 9.19, "electronic_dielectric_constant_in_r2scan": 3.09, "gap_in_hse06_ev": 5.94, "gap_in_r2scan_ev": 4.77, "cells_found_to_trap_one_hole_stably_with_nothing_added_in_hse06": "6 of 6", "level_of_that_hole_above_valence_edge_in_hse06_ev": {"mean": 0.82, "standard_deviation": 0.19, "sites": 6}, "cells_found_to_trap_one_electron_stably_with_nothing_added_in_hse06": "6 of 6", "level_of_that_electron_above_valence_edge_in_hse06_ev": {"mean": 5.36, "standard_deviation": 0.13, "sites": 6}}, "run_times": ["a batch of r²SCAN relaxations in our DFT code, 104 runs (108 atoms): 13 to 1,019 s each on 16 vCPUs (AMD EPYC).", "a batch of HSE06 relaxations in our DFT code, 36 runs (108 atoms): 52 to 729 s each on 16 vCPUs (AMD EPYC).", "a batch of HSE06 single points in our DFT code, 6 runs (108 atoms): 416 to 686 s each on 16 vCPUs (AMD EPYC)."]}